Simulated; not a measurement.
{"material": "amorphous SiO₂/largely crystalline HfO₂ with an oxide layer of 50% Bi and 50% Zr", "family": "dipole layers between amorphous silica and largely crystalline hafnia", "design": {"dopant": "Bi", "codopant": "Zr", "share": 50}, "added_cations_1e14_per_cm2": {"Bi": 3.63, "Zr": 3.63}, "method": "Learned potentials made this structure. NEP89 quenched the two films, and PET-MAD relaxed them, and then, with every mass set to 25 u, melted the middle of the stack at 5000 K, held it at 3200 K for 4.5 ps, cooled it to 1400 K in 9 ps and then to 100 K, and relaxed it. r²SCAN at 500 eV (PAW, Γ point, dipole correction) then relaxed it for up to 12 steps, towards 0.12 eV/Å. Atoms tagged 0 stayed where the potentials put them, and those tagged 2 moved as one body. The undoped stacks' and crystalline oxides' values were calculated beforehand in the DFT code, with the same PAW files. A threshold shift is the vacuum step of a blank, which is the same stack with a layer of HfO₂, less this stack's.", "check_against_measurements": "This method missed its check: for six elements, differences between mean shifts were 0.32 V off, where 0.25 was allowed and predicting no change gives 0.44. That supports a large change's direction, and not its size. The other quantities are unchecked. No measured shift was compared for Bi. No measured shift was compared for Zr.", "limits": "There is no silicon channel, gate metal or fixed charge, and the layer was put at the interface by hand. The potentials have no explicit long-range electrostatics. PET-MAD's energies favour large dipoles more than r²SCAN's do, so it probably exaggerates differences between layers. The slab's free faces can set its gap. The melt's height is fixed by an assumed volume for each oxide, which the added thickness mostly repeats.", "note": "This is one small glass. Its step scatters from glass to glass by 0.6 to 1.2 V, depending on the layer, so only the mean of many is a prediction. A state's shares are as the DFT code divides it among the atoms, and another division would give other shares.", "zero_of_the_shifts": "The blank only adds HfO₂ to HfO₂, which should shift nothing, yet its vacuum step lies 0.26 ± 0.05 V from that of the stack with no layer, for an unknown cause. So the zero of these shifts is unsure by about that much, and those from the blank were mostly more negative than the measured ones.", "threshold_shift_of_all_cells_V": {"mean": -0.333, "standard_error": 0.068, "cells": 127, "mean_from_the_stack_with_no_layer": -0.069}, "r2SCAN": {"vacuum_step_hafnia_less_silica_eV": 0.027, "slab_gap_eV": 3.039, "highest_filled_state_shares": {"O": 0.94, "Si": 0.0, "Hf": 0.05, "Zr": 0.0, "Bi": 0.0}, "lowest_empty_state_shares": {"O": 0.53, "Si": 0.46, "Hf": 0.0, "Zr": 0.0, "Bi": 0.0}, "threshold_shift_V": -1.081, "largest_force_left_eV_per_angstrom": 0.108, "dopants": {"Bi": {"effective_coordination_number": 3.54, "oxygen_bond_angstrom": 2.155, "share_of_its_oxygens_on_Si": 0.17, "share_of_its_oxygens_on_Hf": 0.67}, "Zr": {"effective_coordination_number": 4.66, "oxygen_bond_angstrom": 2.052, "share_of_its_oxygens_on_Si": 0.47, "share_of_its_oxygens_on_Hf": 0.37}}, "Si_O_Si_bridges": 42, "oxygens_on_one_Si": 11, "O_O_bonds": 0}, "structure_from_the_learned_potentials": {"cell_angstrom": [10.5, 10.5, 30.0], "elements": "O Si O O O Si Si Si Si O O Si O O Si O O Si O O O Si O O O O O Si Si Si O O O O O Si O Si O Si O O O Si Si O O O Si Si O O Si O Si O O O O O O Si O O Si O O O O O O Si Hf O O Hf O Hf O Hf O O Hf O Hf O O O O O Hf Hf Hf O O Hf O O O Hf O Hf O Hf O O O O Hf Hf Hf Hf O Hf O O O Hf O O O O O Hf O Hf O O O O Hf O O O O Hf O O O O O Hf O O O Zr Bi O Bi O O O O O O O Bi O O Zr Zr O O Zr Bi O", "tags": "0001011010000111101011011110001101000101110000011001111010000110010101112222112111222211111122212211222211112211122221122121221111122111212222111111111111111111111111", "positions_angstrom": [[9.705, 2.914, 5.532], [5.353, 4.503, 6.943], [2.316, 9.972, 6.057], [5.484, 3.718, 10.887], [0.91, 6.389, 7.873], [10.107, 8.689, 13.544], [6.503, 9.534, 11.151], [0.956, 6.766, 6.274], [1.506, 6.864, 11.796], [6.154, 0.969, 8.139], [7.594, 1.298, 5.97], [10.492, 2.656, 8.683], [0.578, 3.699, 7.587], [7.228, 0.273, 11.892], [4.14, 2.718, 10.962], [1.605, 7.309, 10.225], [2.988, 6.754, 12.384], [9.18, 1.547, 6.309], [5.203, 10.133, 10.36], [6.654, 5.392, 6.564], [8.673, 6.998, 10.966], [2.986, 0.377, 12.284], [1.204, 1.643, 9.061], [2.635, 3.272, 11.328], [9.503, 10.118, 12.977], [4.192, 1.502, 12.054], [9.52, 4.335, 14.702], [7.882, 5.614, 7.569], [3.874, 9.891, 6.594], [2.011, 6.292, 9.059], [7.357, 1.398, 18.58], [6.394, 6.204, 10.275], [5.508, 2.968, 6.426], [0.561, 7.969, 12.449], [10.183, 0.298, 5.959], [0.75, 9.684, 6.523], [4.953, 0.424, 5.891], [7.622, 7.307, 9.82], [9.308, 1.839, 7.908], [1.333, 4.126, 10.811], [2.206, 10.434, 10.709], [2.128, 4.793, 9.543], [0.666, 5.363, 5.451], [6.073, 1.426, 6.573], [3.725, 6.947, 6.756], [9.153, 5.271, 6.725], [5.13, 4.514, 8.564], [0.877, 5.33, 11.795], [9.149, 3.489, 13.362], [10.303, 4.247, 6.266], [4.221, 5.457, 6.299], [10.484, 3.417, 10.129], [1.609, 0.124, 9.255], [8.254, 2.106, 13.466], [6.228, 4.671, 9.729], [3.804, 10.355, 8.158], [0.096, 2.832, 12.895], [2.442, 7.147, 5.82], [4.506, 8.368, 6.519], [0.769, 9.697, 8.156], [0.193, 8.203, 6.057], [8.162, 0.502, 13.226], [6.202, 8.322, 12.164], [7.91, 7.113, 8.22], [4.909, 0.551, 9.108], [1.975, 1.118, 13.325], [7.689, 4.542, 8.791], [4.151, 1.921, 9.535], [3.37, 6.848, 8.352], [3.594, 9.521, 12.796], [7.278, 8.885, 9.876], [1.121, 2.314, 14.091], [0.902, 6.483, 24.111], [0.893, 2.481, 22.543], [0.901, 5.006, 22.727], [4.4, 1.229, 24.123], [4.343, 3.407, 18.839], [2.774, 9.889, 19.027], [2.651, 5.333, 24.543], [0.868, 2.148, 20.476], [2.528, 4.812, 16.92], [4.345, 0.757, 18.856], [6.149, 3.892, 23.017], [6.151, 0.081, 24.549], [0.898, 1.226, 24.123], [7.897, 10.26, 22.729], [6.014, 3.63, 20.832], [2.615, 3.545, 20.874], [2.676, 8.551, 20.818], [0.441, 6.817, 16.372], [5.818, 4.819, 19.035], [4.325, 2.128, 20.417], [7.9, 6.482, 24.114], [4.396, 7.73, 22.535], [0.9, 10.261, 22.721], [9.534, 5.072, 19.144], [2.648, 2.523, 24.497], [7.895, 2.483, 22.537], [9.696, 8.886, 20.907], [0.983, 8.726, 16.667], [6.152, 7.772, 24.491], [7.899, 1.231, 24.121], [4.4, 10.257, 22.734], [2.65, 3.891, 23.021], [9.684, 3.588, 20.797], [7.727, 9.056, 18.886], [9.804, 1.365, 19.506], [9.519, 6.348, 20.789], [6.149, 9.144, 23.019], [9.649, 9.147, 23.007], [6.183, 10.374, 19.149], [2.543, 4.488, 18.913], [6.13, 1.14, 20.758], [4.4, 6.477, 24.118], [2.643, 7.775, 24.488], [9.642, 2.527, 24.499], [7.895, 7.732, 22.528], [0.704, 7.563, 20.445], [0.549, 9.059, 14.779], [9.651, 5.338, 24.541], [4.399, 5.006, 22.728], [1.389, 2.783, 18.675], [9.65, 7.778, 24.478], [4.615, 7.535, 20.499], [4.396, 2.479, 22.538], [2.648, 9.143, 23.013], [1.1, 8.557, 18.784], [1.052, 5.753, 19.428], [8.662, 6.764, 18.467], [6.205, 8.914, 20.923], [8.029, 7.706, 20.361], [9.651, 0.083, 24.539], [6.15, 5.331, 24.542], [3.934, 5.929, 19.506], [2.982, 8.912, 16.921], [7.812, 2.402, 20.214], [2.645, 0.081, 24.542], [2.45, 0.848, 20.506], [7.899, 5.01, 22.726], [0.902, 7.732, 22.525], [6.146, 2.524, 24.492], [9.648, 3.894, 23.022], [5.112, 8.83, 14.901], [10.134, 4.065, 17.451], [3.734, 6.62, 15.104], [10.496, 1.409, 17.453], [5.57, 0.304, 15.312], [0.357, 1.789, 15.455], [4.714, 7.751, 16.75], [7.449, 10.408, 14.563], [1.878, 3.666, 14.624], [1.569, 0.332, 17.629], [6.208, 9.865, 17.032], [6.355, 6.455, 20.142], [5.475, 5.266, 17.109], [4.552, 8.772, 18.975], [4.144, 4.608, 15.526], [5.933, 6.169, 13.496], [8.349, 4.548, 12.448], [0.543, 4.874, 15.91], [7.727, 6.446, 12.708], [8.872, 7.649, 13.849], [9.732, 9.909, 17.054], [4.518, 7.631, 13.305], [8.172, 8.488, 16.934], [7.74, 4.078, 19.013]]}, "structure_after_r2SCAN": {"cell_angstrom": [10.5, 10.5, 30.0], "elements": "O Si O O O Si Si Si Si O O Si O O Si O O Si O O O Si O O O O O Si Si Si O O O O O Si O Si O Si O O O Si Si O O O Si Si O O Si O Si O O O O O O Si O O Si O O O O O O Si Hf O O Hf O Hf O Hf O O Hf O Hf O O O O O Hf Hf Hf O O Hf O O O Hf O Hf O Hf O O O O Hf Hf Hf Hf O Hf O O O Hf O O O O O Hf O Hf O O O O Hf O O O O Hf O O O O O Hf O O O Zr Bi O Bi O O O O O O O Bi O O Zr Zr O O Zr Bi O", "tags": "0001011010000111101011011110001101000101110000011001111010000110010101112222112111222211111122212211222211112211122221122121221111122111212222111111111111111111111111", "positions_angstrom": [[9.705, 2.914, 5.532], [5.353, 4.503, 6.943], [2.316, 9.972, 6.057], [5.487, 3.692, 10.881], [0.91, 6.389, 7.873], [10.152, 8.555, 13.618], [6.508, 9.485, 11.174], [0.956, 6.766, 6.274], [1.495, 6.83, 11.794], [6.154, 0.969, 8.139], [7.594, 1.298, 5.97], [10.492, 2.656, 8.683], [0.578, 3.699, 7.587], [7.29, 0.17, 11.935], [4.141, 2.685, 10.967], [1.608, 7.294, 10.228], [2.973, 6.707, 12.384], [9.18, 1.547, 6.309], [5.251, 10.132, 10.343], [6.654, 5.392, 6.564], [8.691, 6.855, 10.938], [3.059, 0.263, 12.259], [1.204, 1.643, 9.061], [2.64, 3.25, 11.32], [9.509, 10.007, 13.184], [4.205, 1.458, 12.039], [9.484, 4.086, 14.788], [7.882, 5.614, 7.569], [3.874, 9.891, 6.594], [2.011, 6.292, 9.059], [7.334, 0.751, 18.66], [6.368, 6.197, 10.243], [5.508, 2.968, 6.426], [0.511, 7.929, 12.39], [10.183, 0.298, 5.959], [0.75, 9.684, 6.523], [4.953, 0.424, 5.891], [7.629, 7.269, 9.83], [9.308, 1.839, 7.908], [1.349, 4.111, 10.793], [2.246, 10.398, 10.684], [2.138, 4.788, 9.53], [0.666, 5.363, 5.451], [6.073, 1.426, 6.573], [3.725, 6.947, 6.756], [9.153, 5.271, 6.725], [5.13, 4.514, 8.564], [0.876, 5.291, 11.791], [9.125, 3.264, 13.441], [10.303, 4.247, 6.266], [4.221, 5.457, 6.299], [10.485, 3.415, 10.128], [1.605, 0.119, 9.26], [8.187, 1.932, 13.627], [6.224, 4.659, 9.728], [3.804, 10.355, 8.158], [0.038, 2.571, 12.944], [2.442, 7.147, 5.82], [4.506, 8.368, 6.519], [0.769, 9.697, 8.156], [0.193, 8.203, 6.057], [8.114, 0.335, 13.346], [6.179, 8.258, 12.146], [7.91, 7.113, 8.22], [4.909, 0.551, 9.108], [2.0, 0.924, 13.29], [7.689, 4.542, 8.791], [4.147, 1.916, 9.526], [3.37, 6.848, 8.352], [3.712, 9.423, 12.742], [7.331, 8.849, 9.921], [1.104, 2.039, 14.095], [0.912, 5.748, 24.154], [0.904, 1.746, 22.586], [0.912, 4.271, 22.77], [4.41, 0.494, 24.166], [4.357, 2.74, 18.855], [2.807, 9.218, 19.065], [2.662, 4.597, 24.586], [0.904, 1.487, 20.507], [2.553, 4.336, 16.968], [4.386, 0.084, 18.897], [6.159, 3.157, 23.06], [6.162, -0.654, 24.593], [0.908, 0.491, 24.166], [7.908, 9.524, 22.772], [6.02, 2.937, 20.85], [2.621, 2.857, 20.9], [2.696, 7.861, 20.847], [0.37, 6.394, 16.395], [5.838, 4.156, 19.039], [4.346, 1.457, 20.446], [7.91, 5.747, 24.157], [4.406, 6.995, 22.579], [0.91, 9.526, 22.765], [9.553, 4.405, 19.244], [2.659, 1.788, 24.54], [7.905, 1.747, 22.58], [9.713, 8.205, 20.944], [1.048, 8.258, 16.678], [6.162, 7.037, 24.534], [7.909, 0.496, 24.164], [4.411, 9.522, 22.777], [2.66, 3.155, 23.064], [9.699, 2.886, 20.85], [7.784, 8.41, 18.944], [9.874, 0.749, 19.444], [9.539, 5.671, 20.857], [6.16, 8.409, 23.062], [9.659, 8.412, 23.05], [6.208, 9.686, 19.238], [2.574, 3.85, 18.946], [6.135, 0.443, 20.839], [4.41, 5.742, 24.161], [2.654, 7.04, 24.531], [9.652, 1.791, 24.542], [7.906, 6.997, 22.572], [0.733, 6.919, 20.467], [0.716, 8.743, 14.794], [9.661, 4.602, 24.584], [4.409, 4.271, 22.771], [1.438, 2.148, 18.684], [9.66, 7.042, 24.521], [4.64, 6.843, 20.54], [4.406, 1.743, 22.581], [2.658, 8.408, 23.056], [1.116, 7.958, 18.808], [1.086, 5.103, 19.495], [8.733, 6.123, 18.532], [6.226, 8.21, 20.967], [8.05, 7.026, 20.411], [9.661, -0.653, 24.582], [6.16, 4.596, 24.585], [3.968, 5.223, 19.595], [3.046, 8.307, 16.994], [7.793, 1.748, 20.272], [2.655, -0.655, 24.585], [2.461, 0.177, 20.523], [7.909, 4.274, 22.769], [0.912, 6.996, 22.568], [6.157, 1.788, 24.535], [9.658, 3.159, 23.065], [4.984, 8.53, 14.953], [10.187, 3.523, 17.503], [3.82, 6.163, 15.041], [10.6, 0.891, 17.475], [5.558, -0.069, 15.578], [0.428, 1.467, 15.476], [4.809, 7.234, 16.724], [7.334, 10.165, 14.595], [1.858, 3.409, 14.597], [1.645, -0.256, 17.63], [6.261, 9.245, 17.095], [6.384, 5.783, 20.137], [5.472, 4.655, 17.129], [4.587, 8.082, 19.012], [4.11, 4.151, 15.508], [6.054, 6.058, 13.421], [8.404, 4.346, 12.482], [0.543, 4.447, 16.003], [7.858, 6.269, 12.715], [8.936, 7.487, 13.907], [9.78, 9.351, 17.047], [4.574, 7.467, 13.277], [8.304, 7.827, 17.02], [7.761, 3.422, 19.056]]}, "run_times": ["melt and quench of 2 cells with the learned potential PET-MAD, 64 runs (166 atoms): 2,964 to 5,564 s each on 4 vCPUs (AMD EPYC).", "r²SCAN relaxation, 128 runs (166 atoms): 110 to 725 s each on 16 vCPUs (AMD EPYC, Intel Xeon).", "HSE06 single point, 4 runs (166 atoms): 494 to 808 s each on 16 vCPUs (AMD EPYC, Intel Xeon)."]}